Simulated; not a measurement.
{"material": "amorphous Hf oxynitride with 48% N", "nominal_atomic_percent": {"Hf": 38.27, "N": 29.63, "O": 32.1}, "how_its_cells_were_made": "The learned potential PET-MAD-S 1.6 cooled 6 melts of about 102 atoms (starting temperature 4400 to 4500 K) at 97 to 300 K/ps, with its pressure corrected to DFT's, to 45% of their starting temperature, and then to 300 K in a few ps. VASP, in r²SCAN+rVV10 without spin, then relaxed each glass's atoms and volume at 0 K. Springs kept the hot anions from pairing. So fast a quench leaves more disorder than a real glass has, and the composition may really crystallise or unmix.", "cell": "Number 1 of 6. One cell's values scatter about the glass's.", "atoms_in_the_cell": {"Hf": 39, "N": 30, "O": 33}, "structure": {"method": "A learned potential's quench, last relaxed in r²SCAN+rVV10 by our DFT code.", "cubic_cell_side_angstrom": 10.935, "positions_angstrom": {"Hf": [[6.27, 8.06, 4.68], [1.11, 2.98, 0.86], [3.34, 7.86, 7.26], [9.17, 5.64, 0.61], [4.03, 6.47, 10.08], [2.23, 0.18, 5.59], [7.96, 3.05, 6.15], [4.14, 8.03, 2.17], [2.12, 1.52, 9.18], [6.46, 8.16, 8.26], [5.1, 0.2, 2.07], [10.13, 2.49, 3.69], [9.36, 8.33, 9.11], [0.67, 3.06, 6.73], [6.67, 0.82, 10.14], [9.16, 8.34, 5.83], [9.8, 0.4, 0.86], [0.88, 5.91, 9.5], [0.7, 9.86, 8.01], [2.39, 3.25, 3.93], [1.46, 7.81, 4.75], [7.57, 2.98, 1.33], [7.99, 0.13, 6.95], [9.28, 2.97, 9.27], [9.93, 8.4, 2.24], [5.34, 2.08, 4.69], [6.44, 4.43, 9.05], [6.79, 5.23, 3.45], [3.26, 4.7, 6.73], [9.5, 5.64, 7.41], [1.99, 0.09, 2.52], [1.06, 8.82, 10.86], [4.34, 3.36, 0.98], [1.34, 5.82, 1.89], [6.93, 8.67, 1.02], [4.85, 2.07, 7.69], [8.14, 10.75, 3.73], [9.83, 5.55, 4.27], [3.87, 9.95, 10.28]], "N": [[6.33, 2.39, 9.02], [6.76, 3.63, 4.62], [8.51, 9.94, 1.77], [0.03, 7.15, 0.73], [8.08, 4.29, 7.78], [9.68, 9.69, 7.38], [8.5, 1.55, 10.72], [8.0, 4.23, 10.61], [6.48, 1.52, 6.36], [9.79, 3.85, 5.46], [1.97, 9.22, 6.58], [5.79, 1.82, 0.91], [1.62, 4.3, 5.59], [3.37, 10.07, 1.45], [0.39, 1.55, 2.05], [1.85, 10.42, 9.71], [7.97, 6.77, 4.53], [7.49, 9.67, 5.41], [3.55, 1.42, 3.23], [0.59, 7.97, 8.98], [2.83, 6.16, 8.34], [5.75, 10.15, 0.21], [10.58, 6.82, 5.84], [5.79, 9.17, 2.88], [2.69, 2.95, 7.78], [1.96, 9.75, 4.06], [2.64, 4.05, 2.03], [8.68, 4.56, 2.5], [10.91, 4.35, 8.3], [8.21, 7.42, 7.52]], "O": [[0.98, 1.78, 4.77], [5.13, 4.1, 7.41], [5.92, 4.22, 1.93], [9.61, 6.26, 9.47], [1.1, 0.86, 7.3], [9.11, 1.78, 7.65], [7.57, 8.24, 10.07], [3.97, 0.94, 6.01], [6.93, 10.29, 8.46], [8.76, 1.62, 2.45], [4.13, 0.71, 9.09], [4.72, 4.55, 10.4], [2.96, 8.05, 0.09], [0.37, 4.23, 3.12], [9.85, 9.3, 4.08], [0.11, 6.92, 3.3], [5.81, 6.4, 8.96], [4.4, 8.5, 8.96], [2.93, 6.77, 5.64], [5.26, 6.67, 3.58], [0.28, 2.1, 10.04], [2.52, 7.08, 2.94], [9.01, 1.2, 4.99], [10.08, 9.89, 10.28], [5.28, 8.02, 6.49], [0.38, 9.81, 1.62], [4.05, 3.69, 4.94], [6.4, 0.85, 3.51], [5.31, 7.24, 0.78], [2.8, 2.24, 0.03], [10.92, 4.58, 0.38], [2.29, 5.62, 10.93], [8.34, 7.22, 1.61]]}}, "density": {"method": "The volume that VASP's r²SCAN+rVV10 gave after the learned potential's quench.", "known_error": "It was 4% from the measured density (root mean square) in 45 oxide glasses and dense films.", "g_per_cm3": 10.0}, "thermal_conductivity": {"method": "Calculated by the harmonic theory of Allen and Feldman, in r²SCAN+rVV10 without spin, by our plane-wave PAW DFT code. That relaxed the cell's atoms again at its volume, to 0.003 eV/Å, and found its force constants by perturbation theory, at 500 eV and Γ. They were interpolated to 4×4×4 wavevectors, with the long-ranged forces of the Born charges. A mode's diffusivity sums its couplings to the others by the heat flux, and we gave that sum's delta function a Gaussian's standard deviation of 1.1 meV, which is four spacings of the lower half of the modes. The modes have Bose–Einstein statistics, and the structure is frozen at every temperature. Anharmonicity, the long free paths of sound waves, any electrons' heat and a film's interfaces are left out.", "known_error": "It usually reads low, and it failed its check on films. For about 55 bulk oxide glasses at room temperature, it gave a median 0.8 of the measured value, and 0.65 to 1.1 for eight in ten. About a quarter of those were measured as diffusivities, which we multiplied by our own heat capacities. For 19 oxide and nitride films the median was 0.8 too, but that range was 0.5 to 1.6, and it predicted the changes between one laboratory's films no better than assuming none. In–Zn and In–Ga–Zn oxides read 0.45 to 0.75, and no oxide of Hf or Zr could be checked. Other temperatures are nearly unchecked, and the cold values can be much lower still, as Si₃N₄'s was at 100 K.", "at_300_k_w_per_m_k": 0.849, "along_x_y_and_z_at_300_k_w_per_m_k": [0.814, 0.852, 0.882], "by_temperature_w_per_m_k": {"100 K": 0.435, "150 K": 0.585, "200 K": 0.701, "250 K": 0.787, "300 K": 0.849, "400 K": 0.928, "500 K": 0.972, "600 K": 0.998}}, "dielectric_response": {"method": "Perturbation theory in r²SCAN+rVV10 by our DFT code, on a shifted 2×2×2 mesh, with the ions' part from the harmonic modes at Γ. One soft mode can dominate that part in a cell.", "known_error": "These weren't themselves checked against measurements. In 356 oxide cells both constants were a median 2% above those of a method in VASP, whose static constant erred by about 25% against measured oxides. That one was 1.6 to 1.8 times too high for five of nine films with much La or Zr, and only 0.4 to 0.6 of the four highest measured constants, those of Nb₂O₅, SrTa₂O₆, LaLuO₃ and a bismuth borate.", "electronic_dielectric_constant": 5.96, "static_dielectric_constant": 25.3, "mean_born_charges_e": {"Hf": 4.92, "N": -3.38, "O": -2.75}}, "notes_on_the_results": {"remarks": ["1 of the 6 melts showed Bragg peaks at first, and ended amorphous only when cooled again, faster."]}, "run_times": ["r²SCAN+rVV10 relaxation, perturbation theory with a field and Allen–Feldman sums in our DFT code (102 atoms): 1,108 s on 16 vCPUs (AMD EPYC)."]}